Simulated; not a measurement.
{"formula": "Li3Y3NpTe8", "space_group": "R-3m", "property": "refractive index and optical absorption", "method": {"name": "r²SCAN+rVV10 by independent particles, moved to HSE06's gap, without excitons, local fields, phonons or spin–orbit coupling", "program": "dft", "known_error": "We have no test on magnets, and in our tests on 54 other crystals with direct gaps over 1.2 eV, it missed the refractive index measured below the gap by 3% on average."}, "notes": ["In a magnet one shift for all transitions is crude, and those within an ion's own shell, which colour many such crystals, are missing. With Np, spin–orbit coupling could lower the edge by anything from almost nothing to about 1.2 eV, and no value from this spectrum is corrected for that. If p, d or f levels of Np and Te form a band edge, spin–orbit coupling mixes them, which can brighten a weak or forbidden transition, though not one that parity forbids. r²SCAN+rVV10 misplaces the f levels of Np, so the transitions from or to them are unreliable.", "Spin–orbit coupling, which is left out, splits a partly filled f shell, and may change the gap and this spectrum markedly.", "The onsets share the error of HSE06's gap. We have no test on such magnets, and in our tests on four magnetic dioxides of actinides HSE06 missed the measured gap by 0.3 eV on average.", "The remaining notes are on the crystal's structure and ground state.", "A partly filled 5f shell has several states in r²SCAN, and a calculation can end in one that is up to 0.1 eV per atom above the lowest, with another gap and another ranking of the magnetic orders.", "The ground state's moments on neptunium are the spins alone, without the orbital moments that spin–orbit coupling brings. The real moments on neptunium, and their order, may be quite different, or they may vanish.", "With moments on an open 5f shell, the gap in r²SCAN+rVV10 was typically one to two thirds of HSE06's in our tests, both without spin–orbit coupling, which may narrow them.", "With spin–orbit coupling a gap in r²SCAN+rVV10 is usually too narrow, so it needn't be nearer the real one than the gap without.", "r²SCAN+rVV10 can choose the wrong magnetic order, or give one to a crystal that really has none."], "caution": "Some of these results are doubtful; see the notes after them.", "structure": {"cell": {"a": 8.667, "c": 20.987}, "sites": [["Li", "9d", 0.5, 0, 0.5], ["Y", "9e", 0.5, 0, 0], ["Np", "3a", 0, 0, 0], ["Te", "6c", 0, 0, 0.2481], ["Te", "18h", 0.1662, 0.8338, 0.0846]], "relaxed_in": "r²SCAN+rVV10", "starting_structure": "a calculated one from the Alexandria database"}, "values": {"refractive_index_at_long_wavelengths": 2.81, "electronic_permittivity": 7.9, "refractive_index_at_589_nm": 3.18, "refractive_index_at_589_nm_by_polarisation": {"across c": 3.29, "along c": 2.96}, "birefringence_at_long_wavelengths": 0.182, "birefringence_at_589_nm": 0.465, "abbe_number": null, "onset_of_direct_absorption_at_1_per_μm_eV": 1.71, "onset_above_band_gap_eV": 0.29, "onset_of_direct_absorption_at_10_per_μm_eV": 2.09, "direct_absorption_at_589_nm_per_μm": 11, "efficiency_of_an_ideal_solar_cell_0.5_μm_thick_by_direct_absorption_percent": 23.8}, "ground_state": {"method": "r²SCAN+rVV10", "program": "dft", "energy_above_hull_meV_per_atom": 39, "magnetic_order": "antiferromagnetic", "kind_of_order_is_decided_in_this_method": false}, "notes_on_the_results": {"notes": ["Every transition is moved up by 0.56 eV, which makes the least direct gap 1.54 eV, as in HSE06. The band gap in HSE06 is 1.42 eV, and without phonons nothing is absorbed between the two.", "The transition across r²SCAN+rVV10's least direct gap is weak: its Kane energy 2|p|²/m is 0.02 eV, as a mean over polarisations (0.00 across c and 0.04 along c). The first transition at that point whose mean Kane energy is 1 eV or more lies 1.86 eV higher.", "The polarisations' onsets lie close together: their spread, from where one reaches 1 per μm to where all do, is 0.02 eV.", "Up to 9 eV, the mean ε₂, smoothed by 0.1 eV, has peaks of 3.1 at 2.1 eV, 11 at 3.5 eV, 10 at 5.8 eV and 9.3 at 6.6 eV.", "Light of 589 nm lies above the direct gap, so the index there is the real part of a complex one, which we haven't tested and which can change fast with the wavelength. The mean index doesn't rise from 656 nm to 486, where it is 3.30 and 3.18, so it has no Abbe number.", "Sunlight (AM1.5G) offers 32.2 mA/cm² above the band gap of 1.42 eV, of which a film 500 nm thick on a mirror, with no reflection at its front, absorbs 23.3 by direct transitions. With only the radiative loss of a perfect absorber with that gap, a film's efficiency would be 23.8%.", "The order of its spins splits polarisations that the given structure makes alike, so the spread of the onsets is unsure, and the birefringence may owe something to that order.", "The remaining notes are on the crystal's structure and ground state.", "The magnetic order is undecided, since the states that were compared may fill their orbitals differently.", "The ground state's band edges weren't searched for again with spin–orbit coupling, so its gap with that may be too wide."]}, "run_times": {"this_property": ["HSE06 single point with band energies, 2 runs (30 atoms, 8 k-points, bands at 9 k-points, spin-polarised): 31 to 63 min each on 32 vCPUs (Intel Xeon).", "PBEsol+U single point, 2 runs (30 atoms, 4 k-points, spin-polarised): 6.6 to 23 min each on 4 vCPUs (Intel Xeon).", "PBEsol+U search for the lowest filling of the orbitals (30 atoms, 4 k-points, spin-polarised, light settings): 9.4 min on 4 vCPUs (Intel Xeon).", "r²SCAN+rVV10 single point with independent-particle optics, 2 runs (30 atoms, 64 k-points, spin-polarised): 4.7 min (1 k-point for the optics, 102 empty bands) and 2.4 h (213 empty bands, k·p interpolation between the k-points) on 16 vCPUs (Intel Xeon).", "Together these used 93 vCPU-hours."]}}